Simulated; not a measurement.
{"fragment": "SiH2SiH2", "formula": "Si2H4", "face": "MnP-type RhSi(011)", "about": "Part of a network of reactions for the thermal atomic layer deposition of RhSi on itself. The slab was cut from the crystal at rev-vdW-DF2's lattice (a = 5.570, b = 3.107, c = 6.393 Å), and is 7.0 Å thick, with its lowest 50% of atoms held and Si outermost. In rev-vdW-DF2 it had the lowest surface energy of 38 endings of 9 low-index faces that aren't polar, each in its smallest cell, at chemical potentials midway between those of the film's equilibria with its two neighbouring solids. In rev-vdW-DF2's tests of this slab with Cl, CO and an adatom, a finer k-mesh than the energies' moved an energy of adsorption by up to 0.02 eV (1.2%), and more held layers by 0.05 eV (3.8%), where the percentages are of those energies' mean size. The film is taken to be this form of the crystal, though it may grow in another, or be amorphous.", "method": "Plane-wave PAW DFT. rev-vdW-DF2 made the structures and vibrations, from starts that learned potentials proposed, and r²SCAN+rVV10, optB88-vdW and RPBE are single points on those structures. optB88-vdW is close kin to rev-vdW-DF2, so their agreement shows little, and RPBE has no dispersion, so it binds large fragments too weakly. A star marks what is adsorbed. Each fragment is alone in its cell on a clean face, where a film that grows is crowded and rough. Energies are electronic, with no zero-point energy unless they say so. The slab is Rh48Si48, with its lowest 48 atoms held, in a cell of 1.58 nm² by 22.5 Å, with a dipole correction. Its k-mesh is 2×2 shifted for structures and 2×2 shifted for energies, which are extrapolated from a Gaussian smearing of 0.2 eV. Each energy had a search for lower electronic states. rev-vdW-DF2's also tested for a magnet, and the other methods have spin only where it found one. Free molecules and solids were relaxed in rev-vdW-DF2 too, in cells and meshes of their own, and each method has one cutoff for them and the slab. Atoms count as bonded within 1.22 times the sum of their covalent radii plus 0.1 Å, and hollows of different stacking aren't told apart. Wavenumbers are with the slab held still, so by the reduced mass the stretch of a bond to one of its atoms is too low, by up to about half where that atom is much the lighter.", "search": "The learned potential PET-MAD relaxed 40 starts, which were made by docking it at random sites. It then tried 16 changes to the lowest. Another learned potential relaxed 96 more starts. DFT relaxed 6 of the proposed structures.", "known_errors": ["Against 9 binding energies of H, O and small molecules on Ru, Rh and Ir, derived from measurements, the mean absolute error was 0.33 eV (29% of the mean size) in rev-vdW-DF2, 0.49 (43%) in r²SCAN+rVV10, 0.33 (29%) in optB88-vdW and 0.29 (25%) in RPBE. In rev-vdW-DF2, all of them were too strong. RPBE's error is mostly that of NH₃ and two alkanes, which it binds too weakly or not at all. In rev-vdW-DF2, 7 differences between them of over 0.2 eV (0.61 on average) were 25% off, and 100% had the right sign. So rev-vdW-DF2 missed our pass mark (0.2 eV and 25%, with differences under 50% off and 85% right in sign). Trends between faces are barely tested. No measured case had a halogen, a precursor or a large ligand, or was on Mo or a compound.", "A random 75 early fragments were searched again, about three times as hard and from another seed. In rev-vdW-DF2 that found a state over 0.1 eV lower (3% of a mean formation energy) in 6 of them, by at most 0.8 eV. The larger ones among them had had about 50 to 65 starts on PET-MAD, where later ones have 112."], "first_starts_that_became_something_else_on_PET-MAD": {"SiH2SiH* + H*": 6, "SiHSiH* + 2 H*": 1}, "formation_energy_eV": {"reaction": "2 SiH4(g) → SiH2SiH2* + 2 H2(g)", "rev-vdW-DF2": -1.63, "r²SCAN+rVV10": -1.72, "optB88-vdW": -1.37, "RPBE": -0.72, "range": "1.00 eV, 74% of their mean size (0.35 eV without RPBE)", "signs": "agree"}, "in_rev-vdW-DF2": {"bonded": "Si to 2 Rh and 1 Si; H to 1 Rh (×2); Si to 2 Rh", "bonds_to_the_slab_Å": {"Si1–Rh(s)": [2.43, 2.47], "Si1–Si(s)": [2.79], "H2–Rh(s)": [1.78], "Si4–Rh(s)": [2.4, 2.47], "H6–Rh(s)": [1.85]}, "own_bonds_Å": {"Si1–H2": 1.68, "Si1–H3": 1.5, "Si1–Si4": 2.39, "Si4–H5": 1.51, "Si4–H6": 1.64}, "bader_charge_e": 0.41, "bader_charges_e": {"Si1": 1.23, "H2": -0.44, "H3": -0.63, "Si4": 1.37, "H5": -0.62, "H6": -0.5}, "work_function_eV": {"clean": 4.84, "with_it": 4.7}, "d_band_centre_of_the_bonded_atoms_when_clean_eV": -2.06, "largest_move_of_a_slab_atom_Å": 0.31, "wavenumbers_cm-1": "145 194 215 269 291 382 443 483 510 549 593 630 1100 1123 1399 1442 2064 2095", "poses_and_their_eV_above_it_on_the_structures_mesh": [["Si to 2 Rh and 1 Si; H to 1 Rh (×2); Si to 2 Rh", 0.0], ["Si to 2 Rh; Si to 2 Rh and 1 Si", 0.04], ["Si to 2 Rh and 1 Si; H to 1 Rh; Si to 1 Rh and 1 Si", 0.14], ["Si to 1 Rh and 1 Si; H to 1 Si; Si to 2 Rh and 1 Si; H to 1 Rh", 0.52]], "structure_Å": "Si1 0.00 0.00 1.46; H2 1.61 -0.46 1.54; H3 -0.01 0.77 2.75; Si4 -0.83 -2.24 1.38; H5 -0.50 -3.00 2.64; H6 -2.45 -2.54 1.41; Rh(s) -0.37 1.29 -0.57; Rh(s) 1.72 -0.56 -0.24; Si(s) -2.38 0.17 0.00; Rh(s) 0.10 -3.13 -0.65; Rh(s) -2.55 -2.17 -0.40"}, "doubts": ["Some of these results are doubtful; see the notes after them."], "notes_on_the_results": {"doubts": ["In DFT 2 of its 6 starts didn't stay whole, and the lowest of those became SiH2SiH* + H*, so this minimum may be a high and short-lived one, whose energy is no guide to how strongly the face binds it."]}, "run_times": ["a search for a fragment's poses with the learned potential PET-MAD (102 atoms): 132 s on 16 vCPUs (AMD EPYC).", "relaxations with a learned potential, and not DFT (102 atoms): 14 s on one shared H100.", "rev-vdW-DF2 relaxation of a slab, 7 runs (96 to 102 atoms): 34 to 253 s each on 16 vCPUs (AMD EPYC, Intel Xeon).", "rev-vdW-DF2 single point on a slab, with a search for lower electronic states, 3 runs (96 to 102 atoms): 20 to 401 s each on 16 vCPUs (AMD EPYC, Intel Xeon).", "r²SCAN+rVV10 single point on a slab, with a search for lower electronic states, 2 runs (96 to 102 atoms): 98 to 463 s each on 16 vCPUs (AMD EPYC, Intel Xeon).", "optB88-vdW single point on a slab, with a search for lower electronic states, 2 runs (96 to 102 atoms): 34 to 100 s each on 16 vCPUs (AMD EPYC, Intel Xeon).", "RPBE single point on a slab, with a search for lower electronic states, 2 runs (96 to 102 atoms): 19 to 34 s each on 16 vCPUs (AMD EPYC, Intel Xeon).", "rev-vdW-DF2 force constants of an adsorbate by finite differences in the DFT code (102 atoms): 499 s on 16 vCPUs (AMD EPYC)."]}